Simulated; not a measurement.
{"material": "amorphous Nd₂O₃ on GaN", "family": "amorphous insulators on GaN and silicon carbide", "design": {"channel": "GaN", "host": "Nd", "guest": null, "share": 0.5, "nitrogen": 0}, "what": "one periodic stack of amorphous Nd₂O₃ and GaN(0001), with two interfaces", "formula": "Ga120Nd40H18N120O69", "method": "Quenched from the melt with the learned potential PET-MAD, and partly relaxed in r²SCAN (our DFT code) with the channel's inner planes held. The barriers use this stack's line-up, HSE06 edges for the channel, and dielectric-dependent PBE0 edges for the vibrating glass. The channel is two mirrored halves, whose backs are capped with hydrogen and face each other across a gap.", "check_against_measurements": {"summary": "Barriers for holes were compared with 18 photoemission values from three groups, mostly of simple oxides on GaN. A change of insulator within one group's values was 0.63 eV off, against 1.03 eV for predicting no change, but among the metal oxides alone it was hardly better than predicting no change. Barriers for electrons failed the same check (1.6 eV off, no better than no change), and oxynitrides, the interface's own dipole and the other properties are unchecked.", "properties": {"barrier for holes": {"bar": "missed, with an error in a change of 0.63 eV, where 0.5 was allowed and predicting no change gives 1.03", "least_change_taken_as_resolved": "0.65 eV"}}, "failed": {"barrier for electrons": "an error in a change of 1.63 eV, against a bar of 0.50 and 1.60 for predicting no change"}}, "known_limit": "Against 12 measured cases on GaN and SiC, ten of this method's conduction edges were within about 0.8 eV, as often high as low. MgO's was about 3 eV too low, and that of an oxide of Al and Ti 1.5 eV too high. So a change in the barrier for electrons between insulators was no better than predicting none. Where our DFT code holds a lanthanide's 4f shell in the core, it uses pslibrary's PAW files with an added f projector. That projector was set by agreement with VASP, so a repeat in VASP isn't wholly independent.", "caveats": ["The learned potential treated Nd as La. DFT has Nd with its 4f shell in the core, so the edges leave out any 4f levels.", "By our own rule, a cell is partly crystallised if its cations' strongest Bragg peak is over half a perfect crystal's. Glassy ones have 0.15 to 0.4 of it, and some lie between.", "The hybrid's gaps of these glasses can miss those of real films by about 2 eV either way. Silica's is 9.9 eV against a measured 8.9 (Afanas'ev and Stesmans, 2000), and MgO's barriers on GaN are 2.3 eV for holes and 0.1 for electrons, against a measured 1.2 and 2.8 (Supardan and colleagues, 2019)."], "quench_ps": 13.8, "partly_crystallised": false, "strongest_bragg_peak_of_the_cations": 0.388, "barriers_ev": {"electrons": 1.893, "holes": -0.095}, "r2scan_gap_at_one_k_point_ev": 1.735, "largest_force_left_ev_angstrom": 0.193, "structure_from_learned_potential": {"lattice_angstrom": [[9.567, 5.524, 0.0], [-9.567, 5.524, 0.0], [0.0, 0.0, 49.731]], "sites_fractional": [["Ga", 0.0056, 0.5021, 0.5669], ["Ga", 0.1735, 0.8363, 0.5642], ["Ga", 0.9949, 0.0051, 0.5641], ["Ga", 0.171, 0.3337, 0.5668], ["Ga", 0.3558, 0.6746, 0.5629], ["Ga", 0.3322, 0.1694, 0.5651], ["Ga", 0.5017, 0.5028, 0.5572], ["Ga", 0.6475, 0.8213, 0.562], ["Ga", 0.5007, 0.0069, 0.5532], ["Ga", 0.6759, 0.3464, 0.5643], ["Ga", 0.8406, 0.6758, 0.5675], ["Ga", 0.8213, 0.1568, 0.567], ["N", 0.1782, 0.6678, 0.5531], ["N", 0.333, 0.0059, 0.55], ["N", 0.1676, 0.1692, 0.5515], ["N", 0.3333, 0.4999, 0.5504], ["N", 0.5, 0.8423, 0.5467], ["N", 0.5019, 0.3351, 0.5514], ["N", 0.6712, 0.6675, 0.5508], ["N", 0.82, 0.9919, 0.5517], ["N", 0.6687, 0.1752, 0.5507], ["N", 0.8435, 0.5109, 0.5521], ["N", 0.0056, 0.8393, 0.5524], ["N", 0.9966, 0.3273, 0.5545], ["Ga", 0.1675, 0.6663, 0.5127], ["Ga", 0.3298, 0.0003, 0.5104], ["Ga", 0.1666, 0.1673, 0.5123], ["Ga", 0.3309, 0.4989, 0.5109], ["Ga", 0.4999, 0.8323, 0.5086], ["Ga", 0.5001, 0.3315, 0.5114], ["Ga", 0.6699, 0.668, 0.511], ["Ga", 0.8321, 0.9998, 0.5122], ["Ga", 0.671, 0.1709, 0.5108], ["Ga", 0.836, 0.5028, 0.5127], ["Ga", 0.0001, 0.834, 0.5127], ["Ga", 0.9997, 0.3326, 0.5136], ["N", 0.0, 0.5, 0.4991], ["N", 0.1667, 0.8333, 0.4991], ["N", 0.0, 0.0, 0.4991], ["N", 0.1667, 0.3333, 0.4991], ["N", 0.3333, 0.6667, 0.4991], ["N", 0.3333, 0.1667, 0.4991], ["N", 0.5, 0.5, 0.4991], ["N", 0.6667, 0.8333, 0.4991], ["N", 0.5, 0.0, 0.4991], ["N", 0.6667, 0.3333, 0.4991], ["N", 0.8333, 0.6667, 0.4991], ["N", 0.8333, 0.1667, 0.4991], ["Ga", 0.0, 0.5, 0.4597], ["Ga", 0.1667, 0.8333, 0.4597], ["Ga", 0.0, 0.0, 0.4597], ["Ga", 0.1667, 0.3333, 0.4597], ["Ga", 0.3333, 0.6667, 0.4597], ["Ga", 0.3333, 0.1667, 0.4597], ["Ga", 0.5, 0.5, 0.4597], ["Ga", 0.6667, 0.8333, 0.4597], ["Ga", 0.5, 0.0, 0.4597], ["Ga", 0.6667, 0.3333, 0.4597], ["Ga", 0.8333, 0.6667, 0.4597], ["Ga", 0.8333, 0.1667, 0.4597], ["N", 0.1667, 0.6667, 0.4469], ["N", 0.3333, 1.0, 0.4469], ["N", 0.1667, 0.1667, 0.4469], ["N", 0.3333, 0.5, 0.4469], ["N", 0.5, 0.8333, 0.4469], ["N", 0.5, 0.3333, 0.4469], ["N", 0.6667, 0.6667, 0.4469], ["N", 0.8333, 1.0, 0.4469], ["N", 0.6667, 0.1667, 0.4469], ["N", 0.8333, 0.5, 0.4469], ["N", 0.0, 0.8333, 0.4469], ["N", 1.0, 0.3333, 0.4469], ["Ga", 0.1667, 0.6667, 0.4075], ["Ga", 0.3333, 1.0, 0.4075], ["Ga", 0.1667, 0.1667, 0.4075], ["Ga", 0.3333, 0.5, 0.4075], ["Ga", 0.5, 0.8333, 0.4075], ["Ga", 0.5, 0.3333, 0.4075], ["Ga", 0.6667, 0.6667, 0.4075], ["Ga", 0.8333, 1.0, 0.4075], ["Ga", 0.6667, 0.1667, 0.4075], ["Ga", 0.8333, 0.5, 0.4075], ["Ga", 0.0, 0.8333, 0.4075], ["Ga", 1.0, 0.3333, 0.4075], ["N", 0.0, 0.5, 0.3946], ["N", 0.1667, 0.8333, 0.3946], ["N", 0.0, 0.0, 0.3946], ["N", 0.1667, 0.3333, 0.3946], ["N", 0.3333, 0.6667, 0.3946], ["N", 0.3333, 0.1667, 0.3946], ["N", 0.5, 0.5, 0.3946], ["N", 0.6667, 0.8333, 0.3946], ["N", 0.5, 0.0, 0.3946], ["N", 0.6667, 0.3333, 0.3946], ["N", 0.8333, 0.6667, 0.3946], ["N", 0.8333, 0.1667, 0.3946], ["Ga", 0.0, 0.5, 0.3553], ["Ga", 0.1667, 0.8333, 0.3553], ["Ga", 0.0, 0.0, 0.3553], ["Ga", 0.1667, 0.3333, 0.3553], ["Ga", 0.3333, 0.6667, 0.3553], ["Ga", 0.3333, 0.1667, 0.3553], ["Ga", 0.5, 0.5, 0.3553], ["Ga", 0.6667, 0.8333, 0.3553], ["Ga", 0.5, 0.0, 0.3553], ["Ga", 0.6667, 0.3333, 0.3553], ["Ga", 0.8333, 0.6667, 0.3553], ["Ga", 0.8333, 0.1667, 0.3553], ["N", 0.1667, 0.6667, 0.3424], ["N", 0.3333, 1.0, 0.3424], ["N", 0.1667, 0.1667, 0.3424], ["N", 0.3333, 0.5, 0.3424], ["N", 0.5, 0.8333, 0.3424], ["N", 0.5, 0.3333, 0.3424], ["N", 0.6667, 0.6667, 0.3424], ["N", 0.8333, 1.0, 0.3424], ["N", 0.6667, 0.1667, 0.3424], ["N", 0.8333, 0.5, 0.3424], ["N", 0.0, 0.8333, 0.3424], ["N", 1.0, 0.3333, 0.3424], ["H", 0.3333, 1.0, 0.3219], ["H", 0.1667, 0.1667, 0.3219], ["H", 0.3333, 0.5, 0.3219], ["H", 0.5, 0.8333, 0.3219], ["H", 0.6667, 0.6667, 0.3219], ["H", 0.6667, 0.1667, 0.3219], ["H", 0.8333, 0.5, 0.3219], ["H", 0.0, 0.8333, 0.3219], ["H", 1.0, 0.3333, 0.3219], ["Ga", 1.0, 0.4941, 0.0005], ["Ga", 0.1614, 0.8215, 0.998], ["Ga", 0.0038, 0.9984, 0.998], ["Ga", 0.1659, 0.3298, 0.0079], ["Ga", 0.3294, 0.6619, 0.9981], ["Ga", 0.337, 0.1649, 0.0019], ["Ga", 0.4993, 0.5035, 1.0], ["Ga", 0.6838, 0.8308, 0.0], ["Ga", 0.5015, 0.9973, 0.9965], ["Ga", 0.6642, 0.3344, 0.9996], ["Ga", 0.8321, 0.6602, 0.0102], ["Ga", 0.8358, 0.1582, 0.997], ["N", 0.1659, 0.6618, 0.0128], ["N", 0.3307, 0.9905, 0.0116], ["N", 0.1675, 0.1628, 0.0133], ["N", 0.3314, 0.4994, 0.0134], ["N", 0.5064, 0.829, 0.01], ["N", 0.5006, 0.3369, 0.0135], ["N", 0.6656, 0.6613, 0.0151], ["N", 0.8411, 0.9998, 0.013], ["N", 0.6685, 0.1653, 0.0105], ["N", 0.8342, 0.494, 0.0142], ["N", 0.0006, 0.8303, 0.0128], ["N", 0.9966, 0.3257, 0.0134], ["Ga", 0.1671, 0.6666, 0.052], ["Ga", 0.3337, 0.9978, 0.0515], ["Ga", 0.1666, 0.1644, 0.0532], ["Ga", 0.3348, 0.5022, 0.0531], ["Ga", 0.5009, 0.8334, 0.0508], ["Ga", 0.5007, 0.3344, 0.0525], ["Ga", 0.6642, 0.6665, 0.0541], ["Ga", 0.8346, 0.0008, 0.052], ["Ga", 0.6667, 0.1656, 0.0509], ["Ga", 0.8332, 0.4964, 0.0538], ["Ga", 0.0033, 0.8361, 0.053], ["Ga", 0.9973, 0.3317, 0.053], ["N", 0.0, 0.5, 0.0651], ["N", 0.1667, 0.8333, 0.0651], ["N", 0.0, 0.0, 0.0651], ["N", 0.1667, 0.3333, 0.0651], ["N", 0.3333, 0.6667, 0.0651], ["N", 0.3333, 0.1667, 0.0651], ["N", 0.5, 0.5, 0.0651], ["N", 0.6667, 0.8333, 0.0651], ["N", 0.5, 0.0, 0.0651], ["N", 0.6667, 0.3333, 0.0651], ["N", 0.8333, 0.6667, 0.0651], ["N", 0.8333, 0.1667, 0.0651], ["Ga", 0.0, 0.5, 0.1044], ["Ga", 0.1667, 0.8333, 0.1044], ["Ga", 0.0, 0.0, 0.1044], ["Ga", 0.1667, 0.3333, 0.1044], ["Ga", 0.3333, 0.6667, 0.1044], ["Ga", 0.3333, 0.1667, 0.1044], ["Ga", 0.5, 0.5, 0.1044], ["Ga", 0.6667, 0.8333, 0.1044], ["Ga", 0.5, 0.0, 0.1044], ["Ga", 0.6667, 0.3333, 0.1044], ["Ga", 0.8333, 0.6667, 0.1044], ["Ga", 0.8333, 0.1667, 0.1044], ["N", 0.1667, 0.6667, 0.1173], ["N", 0.3333, 1.0, 0.1173], ["N", 0.1667, 0.1667, 0.1173], ["N", 0.3333, 0.5, 0.1173], ["N", 0.5, 0.8333, 0.1173], ["N", 0.5, 0.3333, 0.1173], ["N", 0.6667, 0.6667, 0.1173], ["N", 0.8333, 1.0, 0.1173], ["N", 0.6667, 0.1667, 0.1173], ["N", 0.8333, 0.5, 0.1173], ["N", 0.0, 0.8333, 0.1173], ["N", 1.0, 0.3333, 0.1173], ["Ga", 0.1667, 0.6667, 0.1567], ["Ga", 0.3333, 1.0, 0.1567], ["Ga", 0.1667, 0.1667, 0.1567], ["Ga", 0.3333, 0.5, 0.1567], ["Ga", 0.5, 0.8333, 0.1567], ["Ga", 0.5, 0.3333, 0.1567], ["Ga", 0.6667, 0.6667, 0.1567], ["Ga", 0.8333, 1.0, 0.1567], ["Ga", 0.6667, 0.1667, 0.1567], ["Ga", 0.8333, 0.5, 0.1567], ["Ga", 0.0, 0.8333, 0.1567], ["Ga", 1.0, 0.3333, 0.1567], ["N", 0.0, 0.5, 0.1695], ["N", 0.1667, 0.8333, 0.1695], ["N", 0.0, 0.0, 0.1695], ["N", 0.1667, 0.3333, 0.1695], ["N", 0.3333, 0.6667, 0.1695], ["N", 0.3333, 0.1667, 0.1695], ["N", 0.5, 0.5, 0.1695], ["N", 0.6667, 0.8333, 0.1695], ["N", 0.5, 0.0, 0.1695], ["N", 0.6667, 0.3333, 0.1695], ["N", 0.8333, 0.6667, 0.1695], ["N", 0.8333, 0.1667, 0.1695], ["Ga", 0.0, 0.5, 0.2089], ["Ga", 0.1667, 0.8333, 0.2089], ["Ga", 0.0, 0.0, 0.2089], ["Ga", 0.1667, 0.3333, 0.2089], ["Ga", 0.3333, 0.6667, 0.2089], ["Ga", 0.3333, 0.1667, 0.2089], ["Ga", 0.5, 0.5, 0.2089], ["Ga", 0.6667, 0.8333, 0.2089], ["Ga", 0.5, 0.0, 0.2089], ["Ga", 0.6667, 0.3333, 0.2089], ["Ga", 0.8333, 0.6667, 0.2089], ["Ga", 0.8333, 0.1667, 0.2089], ["N", 0.1667, 0.6667, 0.2218], ["N", 0.3333, 1.0, 0.2218], ["N", 0.1667, 0.1667, 0.2218], ["N", 0.3333, 0.5, 0.2218], ["N", 0.5, 0.8333, 0.2218], ["N", 0.5, 0.3333, 0.2218], ["N", 0.6667, 0.6667, 0.2218], ["N", 0.8333, 1.0, 0.2218], ["N", 0.6667, 0.1667, 0.2218], ["N", 0.8333, 0.5, 0.2218], ["N", 0.0, 0.8333, 0.2218], ["N", 1.0, 0.3333, 0.2218], ["H", 0.3333, 1.0, 0.2423], ["H", 0.1667, 0.1667, 0.2423], ["H", 0.3333, 0.5, 0.2423], ["H", 0.5, 0.8333, 0.2423], ["H", 0.6667, 0.6667, 0.2423], ["H", 0.6667, 0.1667, 0.2423], ["H", 0.8333, 0.5, 0.2423], ["H", 0.0, 0.8333, 0.2423], ["H", 1.0, 0.3333, 0.2423], ["O", 0.2149, 0.8606, 0.6003], ["Nd", 0.6631, 0.2385, 0.8167], ["O", 0.6829, 0.3509, 0.6006], ["Nd", 0.2439, 0.703, 0.6258], ["O", 0.9491, 0.8496, 0.8102], ["Nd", 0.0779, 0.9343, 0.6252], ["O", 0.5868, 0.0122, 0.84], ["O", 0.241, 0.6755, 0.6688], ["O", 0.6698, 0.3727, 0.9635], ["O", 0.7275, 0.6725, 0.858], ["O", 0.1915, 0.3389, 0.6623], ["O", 0.0395, 0.734, 0.6486], ["Nd", 0.4948, 0.816, 0.8111], ["O", 0.933, 0.3894, 0.6561], ["O", 0.5031, 0.7215, 0.5905], ["O", 0.1242, 0.7868, 0.9608], ["Nd", 0.063, 0.3397, 0.8687], ["Nd", 0.993, 0.257, 0.629], ["O", 0.9043, 0.5614, 0.9176], ["O", 0.8437, 0.7007, 0.6039], ["O", 0.3388, 0.9221, 0.7075], ["Nd", 0.9039, 0.8639, 0.7623], ["O", 0.2067, 0.0017, 0.8502], ["O", 0.7981, 0.2325, 0.7785], ["O", 0.0035, 0.9353, 0.7085], ["Nd", 0.1648, 0.1749, 0.6971], ["O", 0.8599, 0.0472, 0.7508], ["O", 0.1107, 0.3749, 0.8175], ["Nd", 0.4831, 0.5921, 0.8753], ["O", 0.2331, 0.0956, 0.657], ["O", 0.9831, 0.8885, 0.909], ["O", 0.8992, 0.0471, 0.6525], ["O", 0.3493, 0.1657, 0.6018], ["Nd", 0.5138, 0.1618, 0.6947], ["Nd", 0.8322, 0.4702, 0.7518], ["Nd", 0.4615, 0.8034, 0.6893], ["O", 0.3142, 0.6569, 0.961], ["O", 0.8529, 0.1443, 0.9604], ["Nd", 0.8158, 0.9752, 0.697], ["O", 0.0613, 0.2808, 0.7213], ["Nd", 0.2391, 0.7988, 0.8656], ["Nd", 0.8459, 0.5156, 0.6324], ["O", 0.6374, 0.8195, 0.7231], ["O", 0.0356, 0.9898, 0.9622], ["O", 0.5522, 0.4486, 0.896], ["O", 0.4947, 0.9858, 0.9592], ["Nd", 0.5386, 0.801, 0.945], ["O", 0.5506, 0.2739, 0.6518], ["Nd", 0.4254, 0.2437, 0.7597], ["Nd", 0.3164, 0.363, 0.8173], ["Nd", 0.6968, 0.8849, 0.6266], ["O", 0.0036, 0.6858, 0.8577], ["O", 0.0558, 0.5074, 0.7702], ["Nd", 0.389, 0.2001, 0.8752], ["O", 0.4963, 0.5448, 0.9642], ["O", 0.3758, 0.2474, 0.7146], ["O", 0.6675, 0.2471, 0.8973], ["Nd", 0.4847, 0.3718, 0.9396], ["O", 0.1169, 0.8466, 0.7621], ["O", 0.2258, 0.5902, 0.8827], ["O", 0.4506, 0.812, 0.7663], ["O", 0.2129, 0.355, 0.6029], ["Nd", 0.0253, 0.538, 0.8169], ["O", 0.9832, 0.4663, 0.9648], ["O", 0.2669, 0.18, 0.9153], ["O", 0.7325, 0.817, 0.9646], ["O", 0.4873, 0.9092, 0.6377], ["Nd", 0.102, 0.4653, 0.6929], ["O", 0.9786, 0.0334, 0.5997], ["Nd", 0.6887, 0.6101, 0.8108], ["O", 0.3739, 0.9783, 0.8959], ["O", 0.022, 0.5162, 0.6038], ["Nd", 0.6654, 0.0445, 0.882], ["Nd", 0.0256, 0.1198, 0.9261], ["O", 0.8701, 0.366, 0.849], ["Nd", 0.9491, 0.8783, 0.8597], ["O", 0.5335, 0.3336, 0.8364], ["Nd", 0.0204, 0.2637, 0.7692], ["Nd", 0.9031, 0.7511, 0.9438], ["Nd", 0.6455, 0.0447, 0.7508], ["Nd", 0.1081, 0.8084, 0.6933], ["O", 0.6473, 0.7947, 0.6661], ["O", 0.6286, 0.2623, 0.7356], ["O", 0.9063, 0.0896, 0.8805], ["Nd", 0.3547, 0.3142, 0.636], ["O", 0.6637, 0.7787, 0.7876], ["O", 0.0204, 0.6014, 0.7167], ["O", 0.3548, 0.1783, 0.9659], ["O", 0.2836, 0.3454, 0.8637], ["Nd", 0.7826, 0.4915, 0.8772], ["Nd", 0.2029, 0.9594, 0.803], ["Nd", 0.2234, 0.7183, 0.7507], ["O", 0.7588, 0.118, 0.6027], ["O", 0.4657, 0.6076, 0.8295], ["Nd", 0.1294, 0.5775, 0.93], ["O", 0.8034, 0.4819, 0.7994], ["O", 0.6466, 0.0532, 0.7017], ["Nd", 0.7984, 0.2986, 0.9384], ["O", 0.3221, 0.6146, 0.7208], ["O", 0.0231, 0.341, 0.9157], ["O", 0.4657, 0.096, 0.7869], ["O", 0.2063, 0.1713, 0.7842], ["Nd", 0.5248, 0.6414, 0.7496], ["O", 0.5658, 0.8117, 0.8993], ["Nd", 0.2922, 0.9953, 0.9383], ["O", 0.2524, 0.7668, 0.8177], ["O", 0.7569, 0.6314, 0.7533], ["O", 0.4814, 0.4514, 0.7807], ["Nd", 0.5382, 0.1267, 0.6193]]}, "structure_after_r2scan": {"lattice_angstrom": [[9.567, 5.524, 0.0], [-9.567, 5.524, 0.0], [0.0, 0.0, 49.731]], "sites_fractional": [["Ga", 0.0085, 0.5061, 0.5677], ["Ga", 0.1665, 0.8414, 0.5664], ["Ga", 0.9985, 0.0074, 0.5651], ["Ga", 0.1681, 0.3314, 0.5685], ["Ga", 0.3572, 0.6753, 0.5641], ["Ga", 0.3354, 0.173, 0.566], ["Ga", 0.5027, 0.5084, 0.5601], ["Ga", 0.6532, 0.8217, 0.5618], ["Ga", 0.4998, 0.0059, 0.5564], ["Ga", 0.6764, 0.3484, 0.5647], ["Ga", 0.8393, 0.676, 0.5679], ["Ga", 0.8207, 0.158, 0.5681], ["N", 0.1807, 0.6746, 0.5543], ["N", 0.3326, 0.0057, 0.5512], ["N", 0.1706, 0.1715, 0.5518], ["N", 0.3314, 0.4994, 0.5513], ["N", 0.5021, 0.8435, 0.5479], ["N", 0.5044, 0.3408, 0.5518], ["N", 0.6731, 0.6672, 0.5502], ["N", 0.8225, 0.9951, 0.5521], ["N", 0.6673, 0.1751, 0.5513], ["N", 0.8457, 0.5125, 0.5524], ["N", 0.0012, 0.84, 0.552], ["N", 0.9965, 0.3294, 0.555], ["Ga", 0.1683, 0.6678, 0.5137], ["Ga", 0.3303, 0.0003, 0.5116], ["Ga", 0.1672, 0.1679, 0.5129], ["Ga", 0.331, 0.4984, 0.5119], ["Ga", 0.4999, 0.8332, 0.5097], ["Ga", 0.5004, 0.3331, 0.5122], ["Ga", 0.6694, 0.6669, 0.5113], ["Ga", 0.8325, 0.0001, 0.5128], ["Ga", 0.6698, 0.17, 0.5116], ["Ga", 0.8364, 0.5034, 0.5132], ["Ga", 0.9993, 0.834, 0.513], ["Ga", 0.9997, 0.3328, 0.5143], ["N", 0.0, 0.5, 0.4991], ["N", 0.1667, 0.8333, 0.4991], ["N", 0.0, 0.0, 0.4991], ["N", 0.1667, 0.3333, 0.4991], ["N", 0.3333, 0.6667, 0.4991], ["N", 0.3333, 0.1667, 0.4991], ["N", 0.5, 0.5, 0.4991], ["N", 0.6667, 0.8333, 0.4991], ["N", 0.5, 0.0, 0.4991], ["N", 0.6667, 0.3333, 0.4991], ["N", 0.8333, 0.6667, 0.4991], ["N", 0.8333, 0.1667, 0.4991], ["Ga", 0.0, 0.5, 0.4597], ["Ga", 0.1667, 0.8333, 0.4597], ["Ga", 0.0, 0.0, 0.4597], ["Ga", 0.1667, 0.3333, 0.4597], ["Ga", 0.3333, 0.6667, 0.4597], ["Ga", 0.3333, 0.1667, 0.4597], ["Ga", 0.5, 0.5, 0.4597], ["Ga", 0.6667, 0.8333, 0.4597], ["Ga", 0.5, 0.0, 0.4597], ["Ga", 0.6667, 0.3333, 0.4597], ["Ga", 0.8333, 0.6667, 0.4597], ["Ga", 0.8333, 0.1667, 0.4597], ["N", 0.1667, 0.6667, 0.4469], ["N", 0.3333, 1.0, 0.4469], ["N", 0.1667, 0.1667, 0.4469], ["N", 0.3333, 0.5, 0.4469], ["N", 0.5, 0.8333, 0.4469], ["N", 0.5, 0.3333, 0.4469], ["N", 0.6667, 0.6667, 0.4469], ["N", 0.8333, 1.0, 0.4469], ["N", 0.6667, 0.1667, 0.4469], ["N", 0.8333, 0.5, 0.4469], ["N", 0.0, 0.8333, 0.4469], ["N", 1.0, 0.3333, 0.4469], ["Ga", 0.1667, 0.6667, 0.4075], ["Ga", 0.3333, 1.0, 0.4075], ["Ga", 0.1667, 0.1667, 0.4075], ["Ga", 0.3333, 0.5, 0.4075], ["Ga", 0.5, 0.8333, 0.4075], ["Ga", 0.5, 0.3333, 0.4075], ["Ga", 0.6667, 0.6667, 0.4075], ["Ga", 0.8333, 1.0, 0.4075], ["Ga", 0.6667, 0.1667, 0.4075], ["Ga", 0.8333, 0.5, 0.4075], ["Ga", 0.0, 0.8333, 0.4075], ["Ga", 1.0, 0.3333, 0.4075], ["N", 0.0, 0.5, 0.3946], ["N", 0.1667, 0.8333, 0.3946], ["N", 0.0, 0.0, 0.3946], ["N", 0.1667, 0.3333, 0.3946], ["N", 0.3333, 0.6667, 0.3946], ["N", 0.3333, 0.1667, 0.3946], ["N", 0.5, 0.5, 0.3946], ["N", 0.6667, 0.8333, 0.3946], ["N", 0.5, 0.0, 0.3946], ["N", 0.6667, 0.3333, 0.3946], ["N", 0.8333, 0.6667, 0.3946], ["N", 0.8333, 0.1667, 0.3946], ["Ga", 0.0, 0.5, 0.3553], ["Ga", 0.1667, 0.8333, 0.3553], ["Ga", 0.0, 0.0, 0.3553], ["Ga", 0.1667, 0.3333, 0.3553], ["Ga", 0.3333, 0.6667, 0.3553], ["Ga", 0.3333, 0.1667, 0.3553], ["Ga", 0.5, 0.5, 0.3553], ["Ga", 0.6667, 0.8333, 0.3553], ["Ga", 0.5, 0.0, 0.3553], ["Ga", 0.6667, 0.3333, 0.3553], ["Ga", 0.8333, 0.6667, 0.3553], ["Ga", 0.8333, 0.1667, 0.3553], ["N", 0.1667, 0.6667, 0.3424], ["N", 0.3333, 1.0, 0.3424], ["N", 0.1667, 0.1667, 0.3424], ["N", 0.3333, 0.5, 0.3424], ["N", 0.5, 0.8333, 0.3424], ["N", 0.5, 0.3333, 0.3424], ["N", 0.6667, 0.6667, 0.3424], ["N", 0.8333, 1.0, 0.3424], ["N", 0.6667, 0.1667, 0.3424], ["N", 0.8333, 0.5, 0.3424], ["N", 0.0, 0.8333, 0.3424], ["N", 1.0, 0.3333, 0.3424], ["H", 0.3333, 1.0, 0.3219], ["H", 0.1667, 0.1667, 0.3219], ["H", 0.3333, 0.5, 0.3219], ["H", 0.5, 0.8333, 0.3219], ["H", 0.6667, 0.6667, 0.3219], ["H", 0.6667, 0.1667, 0.3219], ["H", 0.8333, 0.5, 0.3219], ["H", 0.0, 0.8333, 0.3219], ["H", 1.0, 0.3333, 0.3219], ["Ga", 0.9981, 0.494, 0.0001], ["Ga", 0.159, 0.8209, 0.9967], ["Ga", 0.0021, 0.9987, 0.9972], ["Ga", 0.1653, 0.3299, 0.0069], ["Ga", 0.3261, 0.6604, 0.9973], ["Ga", 0.3367, 0.1619, 0.0004], ["Ga", 0.497, 0.5003, 0.9989], ["Ga", 0.6804, 0.8296, 0.9987], ["Ga", 0.4993, 0.9946, 0.9954], ["Ga", 0.6621, 0.3329, 0.9989], ["Ga", 0.8308, 0.6597, 0.0088], ["Ga", 0.8338, 0.1582, 0.9965], ["N", 0.164, 0.6622, 0.0125], ["N", 0.3293, 0.9882, 0.0113], ["N", 0.1677, 0.1627, 0.0127], ["N", 0.3307, 0.4993, 0.0132], ["N", 0.5039, 0.8266, 0.0099], ["N", 0.4979, 0.3341, 0.0132], ["N", 0.664, 0.6603, 0.0143], ["N", 0.8386, 0.9984, 0.0125], ["N", 0.6663, 0.1639, 0.0103], ["N", 0.8319, 0.4935, 0.0141], ["N", 0.9992, 0.8306, 0.0125], ["N", 0.996, 0.3255, 0.0132], ["Ga", 0.1671, 0.667, 0.0514], ["Ga", 0.3335, 0.9972, 0.0508], ["Ga", 0.167, 0.1645, 0.0524], ["Ga", 0.3347, 0.5022, 0.0525], ["Ga", 0.5006, 0.8331, 0.0501], ["Ga", 0.5001, 0.3339, 0.0519], ["Ga", 0.6641, 0.6664, 0.0532], ["Ga", 0.8342, 0.0004, 0.0513], ["Ga", 0.666, 0.1652, 0.0504], ["Ga", 0.8328, 0.4966, 0.0532], ["Ga", 0.003, 0.8358, 0.0523], ["Ga", 0.9972, 0.3316, 0.0525], ["N", 0.0, 0.5, 0.0651], ["N", 0.1667, 0.8333, 0.0651], ["N", 0.0, 0.0, 0.0651], ["N", 0.1667, 0.3333, 0.0651], ["N", 0.3333, 0.6667, 0.0651], ["N", 0.3333, 0.1667, 0.0651], ["N", 0.5, 0.5, 0.0651], ["N", 0.6667, 0.8333, 0.0651], ["N", 0.5, 0.0, 0.0651], ["N", 0.6667, 0.3333, 0.0651], ["N", 0.8333, 0.6667, 0.0651], ["N", 0.8333, 0.1667, 0.0651], ["Ga", 0.0, 0.5, 0.1044], ["Ga", 0.1667, 0.8333, 0.1044], ["Ga", 0.0, 0.0, 0.1044], ["Ga", 0.1667, 0.3333, 0.1044], ["Ga", 0.3333, 0.6667, 0.1044], ["Ga", 0.3333, 0.1667, 0.1044], ["Ga", 0.5, 0.5, 0.1044], ["Ga", 0.6667, 0.8333, 0.1044], ["Ga", 0.5, 0.0, 0.1044], ["Ga", 0.6667, 0.3333, 0.1044], ["Ga", 0.8333, 0.6667, 0.1044], ["Ga", 0.8333, 0.1667, 0.1044], ["N", 0.1667, 0.6667, 0.1173], ["N", 0.3333, 1.0, 0.1173], ["N", 0.1667, 0.1667, 0.1173], ["N", 0.3333, 0.5, 0.1173], ["N", 0.5, 0.8333, 0.1173], ["N", 0.5, 0.3333, 0.1173], ["N", 0.6667, 0.6667, 0.1173], ["N", 0.8333, 1.0, 0.1173], ["N", 0.6667, 0.1667, 0.1173], ["N", 0.8333, 0.5, 0.1173], ["N", 0.0, 0.8333, 0.1173], ["N", 1.0, 0.3333, 0.1173], ["Ga", 0.1667, 0.6667, 0.1567], ["Ga", 0.3333, 1.0, 0.1567], ["Ga", 0.1667, 0.1667, 0.1567], ["Ga", 0.3333, 0.5, 0.1567], ["Ga", 0.5, 0.8333, 0.1567], ["Ga", 0.5, 0.3333, 0.1567], ["Ga", 0.6667, 0.6667, 0.1567], ["Ga", 0.8333, 1.0, 0.1567], ["Ga", 0.6667, 0.1667, 0.1567], ["Ga", 0.8333, 0.5, 0.1567], ["Ga", 0.0, 0.8333, 0.1567], ["Ga", 1.0, 0.3333, 0.1567], ["N", 0.0, 0.5, 0.1695], ["N", 0.1667, 0.8333, 0.1695], ["N", 0.0, 0.0, 0.1695], ["N", 0.1667, 0.3333, 0.1695], ["N", 0.3333, 0.6667, 0.1695], ["N", 0.3333, 0.1667, 0.1695], ["N", 0.5, 0.5, 0.1695], ["N", 0.6667, 0.8333, 0.1695], ["N", 0.5, 0.0, 0.1695], ["N", 0.6667, 0.3333, 0.1695], ["N", 0.8333, 0.6667, 0.1695], ["N", 0.8333, 0.1667, 0.1695], ["Ga", 0.0, 0.5, 0.2089], ["Ga", 0.1667, 0.8333, 0.2089], ["Ga", 0.0, 0.0, 0.2089], ["Ga", 0.1667, 0.3333, 0.2089], ["Ga", 0.3333, 0.6667, 0.2089], ["Ga", 0.3333, 0.1667, 0.2089], ["Ga", 0.5, 0.5, 0.2089], ["Ga", 0.6667, 0.8333, 0.2089], ["Ga", 0.5, 0.0, 0.2089], ["Ga", 0.6667, 0.3333, 0.2089], ["Ga", 0.8333, 0.6667, 0.2089], ["Ga", 0.8333, 0.1667, 0.2089], ["N", 0.1667, 0.6667, 0.2218], ["N", 0.3333, 1.0, 0.2218], ["N", 0.1667, 0.1667, 0.2218], ["N", 0.3333, 0.5, 0.2218], ["N", 0.5, 0.8333, 0.2218], ["N", 0.5, 0.3333, 0.2218], ["N", 0.6667, 0.6667, 0.2218], ["N", 0.8333, 1.0, 0.2218], ["N", 0.6667, 0.1667, 0.2218], ["N", 0.8333, 0.5, 0.2218], ["N", 0.0, 0.8333, 0.2218], ["N", 1.0, 0.3333, 0.2218], ["H", 0.3333, 1.0, 0.2423], ["H", 0.1667, 0.1667, 0.2423], ["H", 0.3333, 0.5, 0.2423], ["H", 0.5, 0.8333, 0.2423], ["H", 0.6667, 0.6667, 0.2423], ["H", 0.6667, 0.1667, 0.2423], ["H", 0.8333, 0.5, 0.2423], ["H", 0.0, 0.8333, 0.2423], ["H", 1.0, 0.3333, 0.2423], ["O", 0.1618, 0.8672, 0.6023], ["Nd", 0.6328, 0.24, 0.8176], ["O", 0.694, 0.3592, 0.6009], ["Nd", 0.2227, 0.7287, 0.6283], ["O", 0.919, 0.8478, 0.81], ["Nd", 0.0112, 0.9073, 0.6301], ["O", 0.5687, 0.0148, 0.8391], ["O", 0.2405, 0.6566, 0.6683], ["O", 0.6632, 0.3685, 0.9632], ["O", 0.7021, 0.662, 0.8578], ["O", 0.157, 0.3177, 0.665], ["O", 0.0201, 0.7229, 0.6531], ["Nd", 0.4665, 0.8181, 0.8113], ["O", 0.9109, 0.3727, 0.6564], ["O", 0.5151, 0.7096, 0.5897], ["O", 0.1106, 0.7854, 0.96], ["Nd", 0.0388, 0.3482, 0.8693], ["Nd", 0.9798, 0.2405, 0.6312], ["O", 0.8863, 0.5601, 0.9183], ["O", 0.8326, 0.6951, 0.6044], ["O", 0.2934, 0.9045, 0.7085], ["Nd", 0.8636, 0.8603, 0.7611], ["O", 0.1713, 0.9981, 0.8487], ["O", 0.7708, 0.2439, 0.7798], ["O", 0.9556, 0.9292, 0.711], ["Nd", 0.1228, 0.1615, 0.6999], ["O", 0.8193, 0.0468, 0.7518], ["O", 0.081, 0.377, 0.8182], ["Nd", 0.4763, 0.5889, 0.8742], ["O", 0.1841, 0.0678, 0.6595], ["O", 0.9896, 0.8971, 0.9089], ["O", 0.8739, 0.0217, 0.6521], ["O", 0.3723, 0.184, 0.6018], ["Nd", 0.4658, 0.1452, 0.6988], ["Nd", 0.8034, 0.4696, 0.7539], ["Nd", 0.423, 0.7892, 0.6966], ["O", 0.3035, 0.65, 0.9605], ["O", 0.8511, 0.1479, 0.9601], ["Nd", 0.7704, 0.9722, 0.6976], ["O", 0.0346, 0.2823, 0.7227], ["Nd", 0.2119, 0.804, 0.8637], ["Nd", 0.8544, 0.5124, 0.632], ["O", 0.6176, 0.7836, 0.7203], ["O", 0.0304, 0.994, 0.9613], ["O", 0.5327, 0.4349, 0.8952], ["O", 0.4951, 0.9724, 0.9589], ["Nd", 0.5232, 0.7922, 0.9438], ["O", 0.5079, 0.255, 0.6565], ["Nd", 0.4006, 0.2519, 0.7622], ["Nd", 0.2854, 0.3701, 0.8177], ["Nd", 0.6538, 0.8871, 0.6258], ["O", 0.976, 0.6868, 0.8577], ["O", 0.0228, 0.505, 0.7716], ["Nd", 0.3468, 0.1993, 0.8733], ["O", 0.4866, 0.5289, 0.9632], ["O", 0.3224, 0.2133, 0.7191], ["O", 0.6691, 0.2459, 0.8989], ["Nd", 0.4783, 0.3593, 0.9385], ["O", 0.078, 0.842, 0.7608], ["O", 0.1783, 0.5943, 0.8825], ["O", 0.425, 0.8195, 0.766], ["O", 0.1963, 0.3436, 0.6048], ["Nd", 0.9935, 0.5358, 0.8173], ["O", 0.9757, 0.4678, 0.9649], ["O", 0.2454, 0.1927, 0.9167], ["O", 0.7211, 0.8106, 0.9632], ["O", 0.4572, 0.9129, 0.6232], ["Nd", 0.0822, 0.4651, 0.6933], ["O", 0.987, 0.0466, 0.5998], ["Nd", 0.6608, 0.6113, 0.8095], ["O", 0.3407, 0.9864, 0.8941], ["O", 0.0309, 0.5311, 0.6044], ["Nd", 0.6431, 0.0411, 0.8816], ["Nd", 0.0063, 0.1255, 0.9249], ["O", 0.8454, 0.3684, 0.8496], ["Nd", 0.925, 0.8661, 0.8576], ["O", 0.4918, 0.3225, 0.8363], ["Nd", 0.9838, 0.2642, 0.7692], ["Nd", 0.8927, 0.754, 0.9423], ["Nd", 0.6111, 0.0587, 0.754], ["Nd", 0.0644, 0.8047, 0.6984], ["O", 0.597, 0.8279, 0.6665], ["O", 0.5976, 0.2663, 0.737], ["O", 0.8802, 0.0959, 0.8836], ["Nd", 0.3132, 0.2758, 0.639], ["O", 0.6359, 0.7855, 0.7884], ["O", 0.9944, 0.5947, 0.7183], ["O", 0.3573, 0.1644, 0.9647], ["O", 0.2558, 0.3505, 0.8641], ["Nd", 0.7636, 0.4869, 0.8778], ["Nd", 0.167, 0.9597, 0.8015], ["Nd", 0.1883, 0.7119, 0.753], ["O", 0.7579, 0.1215, 0.6036], ["O", 0.4404, 0.6131, 0.83], ["Nd", 0.1163, 0.581, 0.9294], ["O", 0.7715, 0.4797, 0.8014], ["O", 0.598, 0.0364, 0.7068], ["Nd", 0.7968, 0.3027, 0.9381], ["O", 0.2876, 0.6046, 0.7255], ["O", 0.0188, 0.348, 0.9169], ["O", 0.4433, 0.0997, 0.787], ["O", 0.1865, 0.1747, 0.7866], ["Nd", 0.4936, 0.6473, 0.7528], ["O", 0.5402, 0.8028, 0.8985], ["Nd", 0.2433, 0.9944, 0.9343], ["O", 0.2222, 0.7673, 0.8167], ["O", 0.7241, 0.6257, 0.7579], ["O", 0.4497, 0.4576, 0.782], ["Nd", 0.5421, 0.1507, 0.6212]]}, "definitions": "The barrier for holes is the channel's valence edge less the insulator's, and that for electrons is the insulator's conduction edge less the channel's. By our own rule, the glass's valence edge passes over one filled level for every 20 anions, which in oxides usually puts it 0.2 to 0.7 eV under the highest, and with nitrogen can put it further. Its conduction edge passes over up to as many empty levels that are spread over fewer than ten atoms.", "run_times": ["r²SCAN and HSE06 on the channel's crystal in our DFT code (4 atoms): 11 s on 16 vCPUs (Intel Xeon).", "melt, quench and vibrations of the glass with PET-MAD, 6 runs (95 atoms): 1,860 to 2,078 s each on 4 vCPUs (AMD EPYC).", "r²SCAN relaxation of the glass in our DFT code, 6 runs (95 atoms): 143 to 691 s each on 16 vCPUs (AMD EPYC, Intel Xeon).", "levels of the glass in our DFT code, once with HSE06 and twice with dielectric-dependent PBE0, 6 runs (95 atoms): 255 to 420 s each on 16 vCPUs (AMD EPYC, Intel Xeon).", "melt and quench of the insulator on the channel with PET-MAD, 10 runs (277 atoms): 751 to 1,693 s each on 16 vCPUs (AMD EPYC, Intel Xeon).", "r²SCAN relaxation of the stack in our DFT code, 10 runs (367 atoms): 500 to 1,508 s each on 16 vCPUs (AMD EPYC, Intel Xeon)."]}